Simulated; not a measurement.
{"formula": "YbTaF7", "space_group": "P2_1/m", "property": "band gap", "method": {"name": "HSE06, without phonons or spin–orbit coupling, but for the values that name the coupling", "program": "dft", "known_error": "In our tests on two compounds of divalent ytterbium, HSE06's gap without spin–orbit coupling was 0.3 and 0.85 eV narrower than the measured one."}, "notes": ["HSE06's band edges were sought on its k-mesh, at points where the ground state's bands lie at or near their edges, and where its own levels pointed to a narrower gap. So a place that symmetry doesn't fix is usually taken from those bands, and is only rough.", "The change that spin–orbit coupling makes to the gap is from HSE06 made self-consistent with it.", "HSE06 puts ytterbium's filled 4f levels too high, so a gap that starts from them is too narrow, and far too narrow with the coupling.", "Coordinates of k are in the reciprocal axes of the conventional cell.", "The remaining notes are on the crystal's structure and ground state.", "r²SCAN binds trivalent Yb too weakly, by about 0.6 eV for each Yb atom beyond its usual error, and divalent YbCl₂ by 0.4, in our tests against measurement.", "r²SCAN puts ytterbium's filled 4f states too high, so the real gap may be much wider than r²SCAN's.", "The ground state's two gaps alone don't show whether spin–orbit coupling has inverted the bands."], "structure": {"cell": {"a": 4.766, "b": 7.025, "c": 6.499, "beta": 94.09}, "sites": [["Yb", "2e", 0.0301, 0.25, 0.3174], ["Ta", "2e", 0.4746, 0.25, 0.7805], ["F", "2e", 0.1702, 0.25, 0.961], ["F", "2e", 0.6019, 0.25, 0.4953], ["F", "2e", 0.6662, 0.25, 0.0609], ["F", "4f", 0.1913, 0.074, 0.6325], ["F", "4f", 0.312, 0.5167, 0.2177]], "relaxed_in": "r²SCAN", "starting_structure": "a guess, made by putting other elements into another crystal's structure, and relaxing or resizing it with learned potentials"}, "values": {"band_gap_eV": 1.55, "gap_type": "direct", "valence_top_at": "near k = (0.5, 0.33, −0.5)", "conduction_bottom_at": "near k = (0.5, 0.33, −0.5)", "least_direct_gap_eV": 1.55, "band_gap_with_spin_orbit_eV": 0.99, "least_direct_gap_with_spin_orbit_eV": 0.99}, "ground_state": {"method": "r²SCAN", "program": "dft", "energy_above_hull_meV_per_atom": 0, "band_gap_eV": 0.35, "band_gap_with_spin_orbit_eV": 0.17, "magnetic_order": "none"}, "notes_on_the_results": {"notes": ["The valence bands are as high at the zone-boundary point k = (0.5, 0.5, −0.5), to within 0.01 eV."]}, "run_times": {"this_property": ["HSE06 single point with band energies, 3 runs (18 atoms): from 2.3 min (36 k-points, bands at 10 k-points) to 5.2 min (72 k-points, bands at 7 k-points) on 16 vCPUs, summing to 10 min.", "HSE06+SOC single point with band energies, 2 runs (18 atoms, 45 k-points): 11 min (bands at 3 k-points) and 20 min (bands at 11 k-points) on 32 vCPUs (AMD EPYC).", "Together these used 19 vCPU-hours."]}}